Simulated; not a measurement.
{"series": "Binding of L, with a charge of −1, to give Mn(II) with 1 × L, at a net charge of +1", "what_changes": "the ligand L", "about": "These values are gathered from the members' own records, and the series may have further members that aren't given here. A pair of members is compared in the methods that have both. The methods disagree on it if two put it in opposite orders, each by more than any stated margin, and it's otherwise too close to tell if one is within that margin. Signs are counted likewise. A percentage is null where the mean size is within the margin. Agreement between methods doesn't show that they're right.", "quantities": [{"quantity": "log₁₀ K of binding, with 12 outer waters", "methods_and_checks": ["Single points in def2-TZVPD and SMD water, with any CCSD(T) in a local approximation (DLPNO) and near its basis limit, on B3LYP-D4's structures and vibrations of the lowest forms that a learned potential proposed, at 25 °C. Any CCSD(T) has ωB97M-V's outer waters. All methods share their arrangements, which scatter by about 6 kJ/mol a solute, so small differences between members may be chance. Against 553 binding constants that were measured, or follow from measured constants, ωB97M-V's values with 12 outer waters were 2.5 powers of ten off on average (50% of their mean size), with a mean error of +1.8. The other methods' average misses were: PBE0-D3(BJ) 3.3, r²SCAN-D4 2.9, CCSD(T) 2.5 (on 131). Between like-charged cases that differ only in the ion or the ligand, the 2741 changes were off by 67% of their measured mean size, and 92% of the 1754 of a power of ten or more had the right sign. Within one oxidation state, the 2708 changes were off by 67% of their measured mean size, and 92% of the 1736 of a power of ten or more had the right sign. The check of ωB97M-V, whose marks were 2 powers of ten, 50% and 85%, was missed."], "members": [{"member": "1,2,4-triazole, as C₂H₂N₃⁻", "note": "[Mn(H₂O)₆]²⁺ + C₂H₂N₃⁻ ⇌ [Mn(C₂H₂N₃)(H₂O)₅]⁺ + H₂O.", "ωB97M-V": 3.6, "PBE0-D3(BJ)": 4.0, "r²SCAN-D4": 3.8}, {"member": "5-aminotetrazolate, as CH₂N₅⁻", "note": "[Mn(H₂O)₆]²⁺ + CH₂N₅⁻ ⇌ [Mn(CH₂N₅)(H₂O)₅]⁺ + H₂O.", "ωB97M-V": 3.4, "PBE0-D3(BJ)": 3.1, "r²SCAN-D4": 3.2}, {"member": "acetate, as C₂H₃O₂⁻", "note": "[Mn(H₂O)₆]²⁺ + C₂H₃O₂⁻ ⇌ [Mn(C₂H₃O₂)(H₂O)₄]⁺ + 2 H₂O. Its record lists a doubt.", "ωB97M-V": 0.7, "PBE0-D3(BJ)": 2.0, "r²SCAN-D4": 1.0}, {"member": "acetylacetonate, as C₅H₇O₂⁻", "note": "[Mn(H₂O)₆]²⁺ + C₅H₇O₂⁻ ⇌ [Mn(C₅H₇O₂)(H₂O)₄]⁺ + 2 H₂O.", "ωB97M-V": 7.4, "PBE0-D3(BJ)": 8.0, "r²SCAN-D4": 8.2}, {"member": "benzotriazole, as C₆H₄N₃⁻", "note": "[Mn(H₂O)₆]²⁺ + C₆H₄N₃⁻ ⇌ [Mn(C₆H₄N₃)(H₂O)₅]⁺ + H₂O. Its record lists a doubt.", "ωB97M-V": 1.6, "PBE0-D3(BJ)": 2.5, "r²SCAN-D4": 2.3}, {"member": "bromide, as Br⁻", "note": "[Mn(H₂O)₆]²⁺ + Br⁻ ⇌ [MnBr(H₂O)₅]⁺ + H₂O.", "ωB97M-V": -0.1, "PBE0-D3(BJ)": 0.2, "r²SCAN-D4": -0.1}, {"member": "chloride, as Cl⁻", "note": "[Mn(H₂O)₆]²⁺ + Cl⁻ ⇌ [MnCl(H₂O)₅]⁺ + H₂O.", "ωB97M-V": -0.6, "PBE0-D3(BJ)": -0.3, "r²SCAN-D4": -0.3}, {"member": "fluoride, as F⁻", "note": "[Mn(H₂O)₆]²⁺ + F⁻ ⇌ [MnF(H₂O)₅]⁺ + H₂O.", "ωB97M-V": 2.0, "PBE0-D3(BJ)": 1.8, "r²SCAN-D4": 2.2}, {"member": "glycinate, as C₂H₄NO₂⁻", "note": "[Mn(H₂O)₆]²⁺ + C₂H₄NO₂⁻ ⇌ [Mn(C₂H₄NO₂)(H₂O)₄]⁺ + 2 H₂O.", "ωB97M-V": 5.1, "PBE0-D3(BJ)": 6.2, "r²SCAN-D4": 4.9}, {"member": "imidazole, as C₃H₃N₂⁻", "note": "[Mn(H₂O)₆]²⁺ + C₃H₃N₂⁻ ⇌ [Mn(C₃H₄N₂)(OH)(H₂O)₄]⁺ + H₂O.", "ωB97M-V": 9.9, "PBE0-D3(BJ)": 10.1, "r²SCAN-D4": 10.9}, {"member": "iodide, as I⁻", "note": "[Mn(H₂O)₆]²⁺ + I⁻ ⇌ [MnI(H₂O)₅]⁺ + H₂O.", "ωB97M-V": -1.3, "PBE0-D3(BJ)": -1.6, "r²SCAN-D4": -1.3}, {"member": "nitrate, as NO₃⁻", "note": "[Mn(H₂O)₆]²⁺ + NO₃⁻ ⇌ [Mn(NO₃)(H₂O)₅]⁺ + H₂O.", "ωB97M-V": -0.1, "PBE0-D3(BJ)": 0.4, "r²SCAN-D4": 0.3}, {"member": "peroxide, as HO₂⁻", "note": "[Mn(H₂O)₆]²⁺ + HO₂⁻ ⇌ [Mn(HO₂)(H₂O)₅]⁺ + H₂O.", "ωB97M-V": 3.3, "PBE0-D3(BJ)": 3.0, "r²SCAN-D4": 3.1}, {"member": "phosphate, as H₂PO₄⁻", "note": "[Mn(H₂O)₆]²⁺ + H₂PO₄⁻ ⇌ [Mn(H₂PO₄)(H₂O)₅]⁺ + H₂O.", "ωB97M-V": 2.1, "PBE0-D3(BJ)": 3.0, "r²SCAN-D4": 2.3}, {"member": "pyrazole, as C₃H₃N₂⁻", "note": "[Mn(H₂O)₆]²⁺ + C₃H₃N₂⁻ ⇌ [Mn(C₃H₄N₂)(OH)(H₂O)₄]⁺ + H₂O.", "ωB97M-V": 7.6, "PBE0-D3(BJ)": 7.0, "r²SCAN-D4": 6.8}, {"member": "silicate, as H₃SiO₄⁻", "note": "[Mn(H₂O)₆]²⁺ + H₃SiO₄⁻ ⇌ [Mn(H₃SiO₄)(H₂O)₅]⁺ + H₂O.", "ωB97M-V": 2.1, "PBE0-D3(BJ)": 1.7, "r²SCAN-D4": 1.6}], "agreement": {"margin": 0.5, "all methods": {"on_each_member's_sign": {"agree": 13, "disagree": 0, "too_close_to_tell": 3}, "on_each_pair's_order": {"agree": 101, "disagree": 0, "too_close_to_tell": 19}}, "PBE0-D3(BJ) against ωB97M-V": {"on_each_member's_sign": {"agree": 13, "disagree": 0, "too_close_to_tell": 3}, "on_each_pair's_order": {"agree": 101, "disagree": 0, "too_close_to_tell": 19}, "mean_difference": 0.275, "mean_absolute_difference_as_percent_of_the_mean_size": 16.9, "mean_absolute_difference_in_changes_between_members_as_percent_of_their_mean_size": 18.9}, "r²SCAN-D4 against ωB97M-V": {"on_each_member's_sign": {"agree": 13, "disagree": 0, "too_close_to_tell": 3}, "on_each_pair's_order": {"agree": 107, "disagree": 0, "too_close_to_tell": 13}, "mean_difference": 0.137, "mean_absolute_difference_as_percent_of_the_mean_size": 11.8, "mean_absolute_difference_in_changes_between_members_as_percent_of_their_mean_size": 14.8}}}, {"quantity": "log₁₀ K of binding, with no outer waters", "methods_and_checks": ["Single points in def2-TZVPD and SMD water, with any CCSD(T) in a local approximation (DLPNO) and near its basis limit, on B3LYP-D4's structures and vibrations of the lowest forms that a learned potential proposed, at 25 °C. Each species' form was chosen by ωB97M-V, allowing for outer waters, and so needn't be its lowest without them, or in another method. Against 553 binding constants that were measured, or follow from measured constants, ωB97M-V's values with no outer waters were 9.3 powers of ten off on average (185% of their mean size), with a mean error of +9.3. The other methods' average misses were: PBE0-D3(BJ) 10.0, r²SCAN-D4 10.1, LC-ωPBE-D3(BJ) 10.4, CCSD(T) 9.1 (on 188). Between like-charged cases that differ only in the ion or the ligand, the 2741 changes were off by 121% of their measured mean size, and 93% of the 1754 of a power of ten or more had the right sign. Within one oxidation state, the 2708 changes were off by 120% of their measured mean size, and 93% of the 1736 of a power of ten or more had the right sign. The check of ωB97M-V, whose marks were 2 powers of ten, 50% and 85%, was missed."]}, {"quantity": "the product's shortest bond from the centre to that ligand, in Å", "methods_and_checks": ["B3LYP-D4 in C-PCM water, with no outer waters. Each species' form was chosen by ωB97M-V, allowing for outer waters, and so needn't be its lowest without them, or in another method."], "members": [{"member": "1,2,4-triazole, as C₂H₂N₃⁻", "note": "In [Mn(C₂H₂N₃)(H₂O)₅]⁺.", "B3LYP-D4": 2.159}, {"member": "5-aminotetrazolate, as CH₂N₅⁻", "note": "In [Mn(CH₂N₅)(H₂O)₅]⁺.", "B3LYP-D4": 2.192}, {"member": "acetate, as C₂H₃O₂⁻", "note": "In [Mn(C₂H₃O₂)(H₂O)₄]⁺.", "B3LYP-D4": 2.223}, {"member": "acetylacetonate, as C₅H₇O₂⁻", "note": "In [Mn(C₅H₇O₂)(H₂O)₄]⁺.", "B3LYP-D4": 2.104}, {"member": "benzotriazole, as C₆H₄N₃⁻", "note": "In [Mn(C₆H₄N₃)(H₂O)₅]⁺.", "B3LYP-D4": 2.191}, {"member": "bromide, as Br⁻", "note": "In [MnBr(H₂O)₅]⁺.", "B3LYP-D4": 2.588}, {"member": "chloride, as Cl⁻", "note": "In [MnCl(H₂O)₅]⁺.", "B3LYP-D4": 2.417}, {"member": "fluoride, as F⁻", "note": "In [MnF(H₂O)₅]⁺.", "B3LYP-D4": 1.987}, {"member": "glycinate, as C₂H₄NO₂⁻", "note": "In [Mn(C₂H₄NO₂)(H₂O)₄]⁺.", "B3LYP-D4": 2.137}, {"member": "imidazole, as C₃H₃N₂⁻", "note": "In [Mn(C₃H₄N₂)(OH)(H₂O)₄]⁺.", "B3LYP-D4": 2.171}, {"member": "iodide, as I⁻", "note": "In [MnI(H₂O)₅]⁺.", "B3LYP-D4": 2.827}, {"member": "nitrate, as NO₃⁻", "note": "In [Mn(NO₃)(H₂O)₅]⁺.", "B3LYP-D4": 2.218}, {"member": "peroxide, as HO₂⁻", "note": "In [Mn(HO₂)(H₂O)₅]⁺.", "B3LYP-D4": 2.076}, {"member": "phosphate, as H₂PO₄⁻", "note": "In [Mn(H₂PO₄)(H₂O)₅]⁺.", "B3LYP-D4": 2.13}, {"member": "pyrazole, as C₃H₃N₂⁻", "note": "In [Mn(C₃H₄N₂)(OH)(H₂O)₄]⁺.", "B3LYP-D4": 2.225}, {"member": "silicate, as H₃SiO₄⁻", "note": "In [Mn(H₃SiO₄)(H₂O)₅]⁺.", "B3LYP-D4": 2.051}]}]}